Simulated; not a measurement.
{"formula": "Tl4Ta2S11", "space_group": "P-1", "property": "the band gap in the modified Becke–Johnson potential, a semilocal stand-in for a hybrid", "method": {"name": "the mBJ potential, starting from the crystal as relaxed in r²SCAN+rVV10", "program": "VASP 6.6.1", "run_in": "mBJ", "in_general": "Tran and Blaha's potential (2009) is made for gaps. It is self-consistent on the ground state's structure and magnetic order, without spin–orbit coupling. In our tests against measured gaps, it erred by 0.2 eV without bias for 29 common s–p semiconductors, where r²SCAN was 0.55 too low. mBJ averaged 0.7 too low for wide-gap insulators, 0.4 for empty d shells and 1.3 for copper(I). Open d shells can be far off. VASP gives the potential and its levels, and our own scripts find the band edges.", "caveats": ["The authors of mBJ fitted its two parameters to the measured band gaps of 23 solids, and this crystal may have been among them."]}, "structure": {"cell": {"a": 7.716, "b": 8.872, "c": 13.251, "alpha": 73.02, "beta": 88.76, "gamma": 85.9}, "sites": [["Tl", "2i", 0.0035, 0.278, 0.3834], ["Tl", "2i", 0.2494, 0.5902, 0.9169], ["Tl", "2i", 0.2819, 0.0278, 0.9316], ["Tl", "2i", 0.4347, 0.2391, 0.522], ["Ta", "2i", 0.1644, 0.8887, 0.3105], ["Ta", "2i", 0.3824, 0.631, 0.198], ["S", "2i", 0.0295, 0.3208, 0.616], ["S", "2i", 0.0966, 0.9337, 0.7484], ["S", "2i", 0.1028, 0.5589, 0.1532], ["S", "2i", 0.1081, 0.8003, 0.1318], ["S", "2i", 0.1322, 0.1381, 0.1693], ["S", "2i", 0.2296, 0.9593, 0.4571], ["S", "2i", 0.2307, 0.5989, 0.3903], ["S", "2i", 0.3826, 0.5156, 0.685], ["S", "2i", 0.4583, 0.3467, 0.257], ["S", "2i", 0.4666, 0.8675, 0.2465], ["S", "2i", 0.4813, 0.2994, 0.9636]], "relaxed_in": "r²SCAN+rVV10", "starting_structure": "a measured one from the Crystallography Open Database"}, "values": {"band_gap_in_mBJ_in_eV": 1.8, "excess_of_the_least_direct_gap_over_the_band_gap_in_mBJ_in_eV": 0.09}, "notes_on_the_results": {"notes": ["Band gap in mBJ, by VASP, on the structure that r²SCAN+rVV10 gave: 1.80 eV, indirect, from Γ to a point near k = (−0.19, 0.46, 0.48). The least direct gap is 1.89 eV, at a point near k = (−0.2, 0.3, 0.21). Here k is in the reciprocal axes of the conventional cell.", "The potential's strength c, which follows from the cell's mean of |∇ρ|/ρ, is 1.27. Becke and Johnson's own potential has c = 1.", "Band gap in r²SCAN+rVV10 itself, by our DFT code in the ground state: 1.59 eV, indirect, from a point near k = (−0.16, 0.21, 0.04) to the zone-boundary point k = (0, 0, 0.5)."]}, "run_times": {"this_calculation": ["VASP, mBJ ground state and band-edge search (34 atoms, 18 k-points): 87 min on 16 vCPUs (AMD EPYC)."]}}